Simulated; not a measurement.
{"formula": "V2AlC", "space_group": "P6_3/mmc", "property": "sound speeds, the Debye temperature, and rough estimates of the thermal conductivity", "method": {"name": "Christoffel's equation for sound, starting from the crystal as relaxed in vdW-DF3-opt2", "program": "VASP 6.6.1", "run_in": "vdW-DF3-opt2", "by_quantity": ["Debye temperature, longitudinal speed of sound, transverse speed of sound: vdW-DF3-opt2, from the elastic constants"], "in_general": "The elastic constants, from strained cells in the ground state's own method, give the speeds and the Debye temperature. Cahill's model gives the conductivity of a glass, and Slack's formula a rough one for the crystal, with no scattering calculated and the anharmonicity guessed from Poisson's ratio. In our test on 51 measured crystals, with r²SCAN's elastic constants, Slack's was typically off by a factor of 2.6, either way. The ground state's own program gives the stresses. Our own scripts fit the elastic constants to them, and apply the published formulas."}, "values": {"longitudinal_sound_speed_of_a_polycrystal_in_km/s": 8.52, "shear_sound_speed_of_a_polycrystal_in_km/s": 5.24, "Debye_mean_of_the_sound_speeds_in_km/s": 5.77, "highest_sound_speed_in_any_direction_in_km/s": 8.73, "lowest_sound_speed_in_any_direction_in_km/s": 4.81, "acoustic_impedance_of_a_polycrystal_in_MRayl": 42.2, "Debye_temperature_from_the_elastic_constants_in_K": 754, "least_lattice_thermal_conductivity_at_300_K_by_Cahill's_model_in_W/(m_K)": 1.47, "lattice_thermal_conductivity_at_300_K_by_Slack's_formula_in_W/(m_K)": null}, "structure": {"cell": {"a": 2.891, "c": 13.058}, "sites": [["V", "4f", "1/3", "2/3", 0.5856], ["Al", "2c", "1/3", "2/3", 0.25], ["C", "2a", 0, 0, 0]], "relaxed_in": "vdW-DF3-opt2", "starting_structure": "a calculated one from the Materials Project"}, "notes_on_the_results": {"notes": ["Sound, from the elastic constants by VASP's vdW-DF3-opt2: in a polycrystal 8.52 km/s lengthwise and 5.24 in shear, from a bulk modulus of 179 GPa, a shear modulus of 136 GPa and a density of 4.95 g/cm³. Its acoustic impedance is 42.2 MRayl.", "The three waves' speeds in km/s are 8.36, 5.57 and 5.22 along a; 8.17, 5.57 and 5.57 along c. Over all directions they range from 4.81 to 8.73.", "Debye temperature: 754 K, from a mean speed of 5.77 km/s, which is over the single crystal's directions and weights the slowest waves most.", "Cahill's model gives 1.47 W/(m K) at 300 K for the conductivity that its lattice would have as a glass, which is roughly the least that it could have.", "In vdW-DF3-opt2 it is a metal, whose electrons carry and scatter heat, so Slack's estimate is left out."]}, "run_times": {"this_calculation": ["The learned potential PET-OMat, finite-difference Hessian to precondition DFT's relaxation, 4 runs (8 atoms): 8 s each on 4 vCPUs (AMD EPYC), summing to 32 s.", "VASP, vdW-DF3-opt2 relaxation in a fixed cell for the elastic constants, 4 runs (8 atoms, 3,174 k-points): from 6.9 min (2 steps) to 43 min (3 steps) on 16 vCPUs, summing to 92 min.", "Together these used 25 vCPU-hours."]}}